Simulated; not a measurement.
{"property": "capture of carriers at a defect's level", "host": "monoclinic HfO₂", "formula": "HfO2", "space_group": "P2_1/c", "defect": "Al on a site of Hf next to Ta on a site of Hf", "symbol": "Al_Hf–Ta_Hf", "level": "(0/-1)", "series": ["Capture at the levels of Al_Hf–Ta_Hf in monoclinic HfO₂", "Capture at the (0/-1) level of Al_Hf in monoclinic HfO₂, alone and with a neighbouring defect", "Capture at the (0/-1) level of Ta_Hf in monoclinic HfO₂, alone and with a neighbouring defect"], "method": "Every value is calculated by DFT, and not measured, in our plane-wave PAW DFT code. Each is under its method's name: the screened hybrid HSE06; DD-r²SCAN, which is r²SCAN with a share of 1/ε∞ = 0.22 of unscreened exact exchange; the middle-range hybrid HISS; or plain r²SCAN, whose gap is too narrow. The cell has 144 sites, on r²SCAN's lattice, with one mean-value k-point and smooth cutoffs centred on 510 eV (HSE06 and HISS) and 540 eV (DD-r²SCAN and r²SCAN). Each charge's start came from a search of many sites, shapes and spins in r²SCAN and HSE06, on an earlier build. HSE06 relaxed those starts. To find two states that a downhill path joins, one charge's structure is then given the other charge and relaxed. Each method relaxed both states at those spins, and followed each along the line through the minima, with closed shells kept unpolarised. Lower electronic states were searched for at both minima's structures, and not at the other points. The points take a looser SCF tolerance than the default, which moved a test's energy by under 0.2 meV. Where the carrier leaves its orbital on the defect, the difference of the two curves is extended as a straight line. Levels have Kumagai and Oba's correction (Phys. Rev. B 89, 195205), and count from that method's own band edges. The ions beyond the cell are added, as a second vibration that a point charge displaces, to the relaxation energies, Huang–Rhys factors, light, barriers and cross-sections. Cross-sections follow Alkauskas, Yan and Van de Walle (Phys. Rev. B 90, 075202), on each method's anharmonic curves. All take HSE06's electron–phonon coupling with the bands within 26 meV of the edge, uncorrected for the cell's charge, and a point charge's Sommerfeld factor at HSE06's harmonic mean mass. That analysis is by our own code. There is no spin–orbit coupling, dispersion term, vibrational entropy or narrowing of the gap by vibrations.", "lab_check": {"result": "This kind missed most of the marks that were set before it was compared with measurements. Only its levels passed. The figures are HSE06's, mostly for Si, Ge and GaN, and no gate oxide or silicon nitride was checked.", "levels": "Passed in HSE06 and DD-r²SCAN, and missed in the other two. 55 of 57 were found, and missed by 0.13 eV on average (10% of the gap), and by up to 0.67. DD-r²SCAN's missed by 0.13, HISS's by 0.18 and r²SCAN's by 0.28. Differences within a host missed by 0.14 eV, which is 90% of their mean size, though those over 0.2 eV had the right sign in 93% of pairs. The only three in oxides (Ga₂O₃ and ZnO) were all about 0.4 eV too shallow (34 to 71% of their depth). HSE06's gaps of GaN and AlN are 8% too narrow, and the other hybrids' 5 to 16% too wide. Oxides' gaps may be further off.", "relaxation_energies": "Missed. 20 were too large by 0.17 eV on average (53% of the measured mean), as an offset and not a factor, and the other hybrids' were larger still. In GaN about 0.07 eV of that comes from how the measured ones are defined. Changes within a host were good to 28%, and those over 0.1 eV had the right sign in 96% of pairs. Ten phonon energies were 37% too low, largely as they leave out the ions beyond the cell.", "light": "Missed. All 16 energies were too low, by 0.45 eV on average (17%; DD-r²SCAN's missed by 12% and HISS's by 11%) and by up to 1.3 in ZnO, though changes over 0.2 eV within a host all had the right sign. Ten widths in GaN were within 11% on average, but their order was unreliable.", "cross_sections": "Missed badly. 30 of 44 got a value. The 16 that release under three times their relaxation energy were off by a median factor of 10, and by up to 10⁵. The other 14 were off by a median factor of about 6,000, and by up to 10¹⁰ or more, nearly all too low, as were all 7 at attractive centres.", "barriers": "Missed. The cross-sections' own had a value for only 11, which missed by 0.02 eV on average, or as much as their size. Of the 16 classical barriers on the curves, 8 were under 0.1 eV, and the rest were 0.12 to 2.3 eV. So a high barrier or a small cross-section here doesn't show that the real capture is slow."}, "known_error": "A random sample, of 69 levels of 25 defects, was repeated in HSE06 in a cell about twice as large, at one k-point. In gaps over 2 eV the levels moved by 0.3% of the gap on average, the relaxation energies by 1.5% of their mean and the barriers by 5% of theirs. In narrower gaps those were 1.3%, 7% and 27%, the last mostly in a few cases. Cross-sections typically moved under twofold, but at worst by over 10⁵ (in Ge). By the later, fuller set of those repeats, about one in nine distances between the minima, and one in seven Huang–Rhys factors, moved by 10% or more. Searching 26 crossings in all coordinates changed their barriers by about 20% of their mean, and lowered 5 by over 0.1 eV. In a small cell, VASP's HSE06 repeated 172 sums of the two relaxation energies to 0.3% of their mean in the wider gaps, and to 0.5% in the narrower. In one more it ended in another electronic state, and was 55% higher. A barrier that rests on an extended curve is rough. Searching 61 defects again, with three times the random moves, found a lower state at 7 of their 183 stable charges (4%).", "definitions": "Q is the mass-weighted distance along the straight line from the higher charge's minimum (x = 0) to the lower's (x = 1). A charge's relaxation energy is its energy at the other's structure above its own minimum. Its phonon energy is from the cell's curvature along Q about that minimum, and its Huang–Rhys factor counts the phonons in its relaxation. A barrier on the curves is the least classical energy at which the two states meet, with the carrier at its band's edge. Tunnelling or a crossing off the line can make a real activation energy far lower, and a repulsive centre's field adds to it. Marcus's is (released − λ)²/4λ, for the mean relaxation energy λ, where the two are within twofold. A capture is inverted if it releases more than the final charge's relaxation energy. Light's energies are vertical ones, between the level and that band's edge. They're given where they lie in the gap and both charges keep the carrier on the defect, and don't show that it glows. A width is at half height, for a Gaussian. It takes one vibration along the line for all those in the cell, and so is narrower than they would give wherever soft and stiff ones both take part. A cross-section is for direct capture by many phonons alone, into one final structure, and is the coefficient over √(3kT/m), with the density-of-states mass. It leaves out capture through excited or hydrogen-like states, other vibrations, Auger capture and light, so a real one can be far larger. The carrier is taken to be in its band, though many oxides trap holes by themselves. A host's atom between the sites, with an empty site beside it, has sometimes just swung aside by about 1 Å, with its bonds whole. A small v is a vacancy.", "notes_with_values_in_HSE06_unless_they_name_another_method": ["In this host HSE06 traps a hole with no defect, about 0.11 eV from its band's edge. So a defect binds one only by as much as its level is deeper than that."], "band_gap_eV": {"HSE06": 5.72, "DD-r²SCAN": 6.58, "HISS": 6.58, "r²SCAN": 4.59}, "level_above_valence_band_eV": {"HSE06": 4.86, "DD-r²SCAN": 5.26, "HISS": 5.39, "r²SCAN": 4.11}, "distance_between_the_minima_u½Å": {"HSE06": 1.76, "DD-r²SCAN": 1.76, "HISS": 1.7, "r²SCAN": 1.81}, "longest_move_of_an_atom_Å": {"HSE06": 0.1, "DD-r²SCAN": 0.11, "HISS": 0.1, "r²SCAN": 0.1}, "part_of_each_relaxation_energy_from_ions_beyond_the_cell_eV": 0.28, "states": [{"charge": 0, "net_spin_μB": 0, "structure_in_HSE06": "One Al lies on a 7-fold site of Hf, with 6 O at 1.85 to 2.20 Å. One Ta lies on a 7-fold site of Hf, with 7 O at 1.95 to 2.20 Å. Those two atoms are 3.79 Å apart.", "relaxation_energy_eV": {"HSE06": 0.9, "DD-r²SCAN": 0.95, "HISS": 0.98, "r²SCAN": 0.82}, "phonon_energy_meV": {"HSE06": 41, "DD-r²SCAN": 43, "HISS": 46, "r²SCAN": 37}, "Huang_Rhys_factor": {"HSE06": 18.0, "DD-r²SCAN": 19.0, "HISS": 19.0, "r²SCAN": 18.0}}, {"charge": -1, "net_spin_μB": 1, "structure_in_HSE06": "One Al lies on a 7-fold site of Hf, with 6 O at 1.85 to 2.10 Å. One Ta lies on a 7-fold site of Hf, with 7 O at 2.02 to 2.23 Å. Those two atoms are 3.76 Å apart.", "relaxation_is_a_rough_one_from_an_extended_curve_in": "r²SCAN", "relaxation_energy_eV": {"HSE06": 0.84, "DD-r²SCAN": 0.9, "HISS": 0.95, "r²SCAN": 0.7}, "phonon_energy_meV": {"HSE06": 39, "DD-r²SCAN": 41, "HISS": 44, "r²SCAN": 35}, "Huang_Rhys_factor": {"HSE06": 17.0, "DD-r²SCAN": 18.0, "HISS": 19.0, "r²SCAN": 16.0}}], "electron_capture": {"reaction": "Al_Hf–Ta_Hf(0) + e⁻ → Al_Hf–Ta_Hf(-1)", "centre": "neutral", "energy_released_eV": {"HSE06": 0.86, "DD-r²SCAN": 1.32, "HISS": 1.18, "r²SCAN": 0.47}, "barrier_rests_on_an_extended_curve_in": "DD-r²SCAN, HISS and r²SCAN", "barrier_on_the_curves_eV": {"HSE06": 0.0, "DD-r²SCAN": 0.05, "HISS": 0.01, "r²SCAN": 0.02}, "Marcus's_barrier_eV": {"HSE06": 0.0, "DD-r²SCAN": 0.04, "HISS": 0.01, "r²SCAN": 0.03}, "emitted_light_eV": {"DD-r²SCAN": 0.42, "HISS": 0.23}, "absorbed_light_that_frees_the_carrier_eV": {"HSE06": 1.76, "DD-r²SCAN": 2.27, "HISS": 2.17, "r²SCAN": 1.3}, "doubts_on_the_cross_section": "A value over 2.7e-14 cm² passes what s-wave scattering allows at 300 K, so it only shows that the capture is very fast.", "direct_multiphonon_cross_section_at_300_K_cm²": {"HSE06": 7.1e-14, "DD-r²SCAN": 2.2e-14, "HISS": 4.5e-14, "r²SCAN": 3.8e-14}, "its_range_among_the_hybrids_in_decades": 0.5, "in_HSE06": {"coupling_eV_per_u½Å": 0.088, "coupling_taken_at": "Al_Hf–Ta_Hf(-1)", "Sommerfeld_factor_at_300_K": 1.0, "coefficient_at_300_K_cm³_per_s": 6.6e-07, "cross_section_cm²": {"150 K": 1.1e-13, "450 K": 5.2e-14}, "its_activation_energy_near_300_K_eV": -0.02}}, "hole_capture": {"reaction": "Al_Hf–Ta_Hf(-1) + h⁺ → Al_Hf–Ta_Hf(0)", "centre": "attractive", "energy_released_eV": {"HSE06": 4.86, "DD-r²SCAN": 5.26, "HISS": 5.39, "r²SCAN": 4.11}, "barrier_on_the_curves_eV": {"HSE06": "over 2.5", "DD-r²SCAN": "over 2.5", "HISS": "over 2.5", "r²SCAN": "over 2.5"}, "Marcus's_barrier_eV": {"HSE06": "over 2.5", "DD-r²SCAN": "over 2.5", "HISS": "over 2.5", "r²SCAN": "over 2.5"}, "emitted_light_eV": {"HSE06": 3.96, "DD-r²SCAN": 4.31, "HISS": 4.41, "r²SCAN": 3.29}, "its_width_at_0_K_eV": {"HSE06": 0.52, "DD-r²SCAN": 0.54, "HISS": 0.55, "r²SCAN": 0.5}, "absorbed_light_that_frees_the_carrier_eV": {"HSE06": 5.7, "DD-r²SCAN": 6.16, "HISS": 6.35}, "doubts_on_the_cross_section": "In HSE06 the capture releases over three times its relaxation energy, where one vibration gives far too little, and other routes usually take over. An attractive centre often captures much faster through its hydrogen-like states.", "direct_multiphonon_cross_section_at_300_K_cm²": {"HSE06": "under 1e-24", "DD-r²SCAN": "under 1e-24", "HISS": "under 1e-24", "r²SCAN": "under 1e-24"}, "in_HSE06": {"coupling_eV_per_u½Å": 0.0074, "coupling_taken_at": "Al_Hf–Ta_Hf(0)", "Sommerfeld_factor_at_300_K": 15.0}}, "agreement_between_methods": {"the_level_lies": {"in the gap's upper half": "HSE06, DD-r²SCAN, HISS and r²SCAN"}, "the_lower_barrier_on_the_curves_is": {"the electron's": "HSE06, DD-r²SCAN, HISS and r²SCAN"}, "the_electron's_capture_is": {"inverted": "HSE06, DD-r²SCAN and HISS", "not inverted": "r²SCAN"}, "the_hole's_capture_is": {"inverted": "HSE06, DD-r²SCAN, HISS and r²SCAN"}, "range_of_λ_among_the_hybrids_as_percent_of_its_mean": 11}, "atoms_in_HSE06": {"orbital_that_takes_the_carrier": "By Löwdin's projections at x = 0.5 and one k-point, which can make like atoms differ, it has 65% on Ta1 (mostly d), and 2% on the half of the atoms that is furthest from the defect.", "bonds_and_near_distances_that_change_most_Å_from_0_to_-1": ["O11–Al1 2.197 → 2.091", "Hf1–O5 2.185 → 2.090", "O11–Ta1 2.143 → 2.225", "O4–Ta1 1.953 → 2.022", "O5–Ta1 1.958 → 2.023", "O6–Ta1 1.995 → 2.058"], "columns": "atom | place at x = 0, in Å from the defect's middle | move to x = 1, in Å | moments at x = 0 and 1, in μB | Bader charges likewise", "nearest_atoms": ["Al1 | 0.96 0.18 1.62 | 0.00 -0.05 -0.03 | 0.00 0.00 | 2.59 2.59", "Ta1 | -0.96 -0.18 -1.62 | 0.03 0.02 -0.02 | 0.00 0.67 | 3.10 2.69", "O1 | 2.49 -0.86 1.70 | 0.01 -0.02 0.01 | 0.00 0.00 | -1.46 -1.46", "O2 | 1.58 0.86 3.28 | 0.00 -0.01 -0.02 | 0.00 0.00 | -1.45 -1.44", "O3 | 1.85 1.62 0.69 | 0.01 -0.04 -0.01 | 0.00 0.00 | -1.47 -1.47", "O4 | -2.10 -1.62 -0.96 | 0.02 -0.05 0.03 | 0.00 0.02 | -1.32 -1.35", "O5 | -0.52 1.35 -0.48 | -0.06 0.08 0.04 | 0.00 0.03 | -1.32 -1.35", "O6 | -2.65 0.84 -1.92 | -0.01 0.07 -0.03 | 0.00 0.02 | -1.33 -1.34", "O7 | -0.63 1.26 2.25 | -0.02 0.00 0.02 | 0.00 0.00 | -1.48 -1.48", "O8 | 0.54 -1.28 -2.56 | 0.05 -0.02 -0.05 | 0.00 0.02 | -1.38 -1.40", "O9 | -0.19 -1.30 2.58 | -0.01 0.00 0.02 | 0.00 0.00 | -1.45 -1.46", "O10 | -1.69 -0.84 -3.48 | 0.00 0.00 -0.02 | 0.00 0.01 | -1.34 -1.35", "O11 | 0.14 -1.05 0.00 | 0.05 -0.01 0.05 | 0.00 0.02 | -1.42 -1.46", "O12 | 0.09 1.27 -2.89 | 0.02 0.03 -0.03 | 0.00 0.02 | -1.39 -1.40", "Hf1 | -1.37 2.77 0.95 | 0.00 0.00 0.00 | 0.00 0.01 | 2.78 2.77"]}, "curves_in_HSE06": {"columns": "x | Q in u½Å | the cell's energy in eV above its own minimum, of Al_Hf–Ta_Hf(0) | of Al_Hf–Ta_Hf(-1). Brackets mark a point that the curve leaves out, as one charge's electrons are changing their state there or before it, and a dash one that wasn't obtained.", "points": ["-1.99 | -3.50 | 2.608 | –", "-1.47 | -2.59 | 1.406 | –", "-0.97 | -1.71 | 0.605 | –", "-0.47 | -0.83 | 0.143 | (1.064)", "0.00 | 0.00 | 0.000 | 0.552", "0.25 | 0.44 | 0.039 | 0.317", "0.50 | 0.88 | 0.155 | 0.143", "0.75 | 1.32 | 0.348 | 0.036", "1.00 | 1.76 | 0.615 | 0.000", "1.49 | 2.63 | 1.363 | 0.143", "2.01 | 3.54 | 2.449 | 0.603", "2.53 | 4.47 | 3.872 | 1.403", "3.08 | 5.43 | 5.698 | 2.604"]}, "repeats": {"HSE06_in_96_sites_at_one_k_point": {"level_above_valence_band_eV": 4.85, "distance_u½Å": 1.74, "relaxation_energies_eV": [0.9, 0.85], "barriers_eV": {"electron": 0.0, "hole": "over 2.5"}, "sum_of_that_cell's_own_two_relaxation_energies_at_those_structures_eV": {"HSE06 in our DFT code": 1.095, "HSE06 in VASP 6.6.1, at 600 eV": 1.095}}}, "host_crystal": {"primitive_cell_Å": ["5.1136 0.0000 -0.0068", "0.0000 5.1816 0.0000", "-0.8647 0.0000 5.2237"], "supercell_matrix": [[-1, 2, -1], [1, 2, 1], [2, -1, -1]], "nearest_image_Å": 12.4, "means_over_directions_in_r²SCAN": {"optical_permittivity": 4.55, "static_permittivity": 17.6, "mean_longitudinal_optical_phonon_meV": 83}, "masses_of_one_band_and_valley_in_HSE06": {"electron": {"density_of_states": 1.6, "harmonic_mean": 1.3}, "hole": {"density_of_states": 3.1, "harmonic_mean": 2.7}}}, "run_times": ["HSE06 relaxation and search for lower electronic states in our DFT code, 3 runs (144 atoms): 34 to 43 s each on one H100.", "HSE06 in our DFT code: both charges' relaxations, the points of both curves, and the searches for lower electronic states, 2 runs (96 to 144 atoms): 145 to 277 s each on one H100.", "HSE06 relaxation of the perfect supercell, and band edges in the primitive cell, in our DFT code, 2 runs (96 to 144 atoms): 12 to 19 s each on one H200.", "HSE06 electron–phonon couplings with the band edges in our DFT code (144 atoms): 178 s on one H100.", "DD-r²SCAN in our DFT code: both charges' relaxations, the points of both curves, and the searches for lower electronic states (144 atoms): 307 s on one H100.", "DD-r²SCAN relaxation of the perfect supercell, and band edges in the primitive cell, in our DFT code (144 atoms): 17 s on one H200.", "HISS in our DFT code: both charges' relaxations, the points of both curves, and the searches for lower electronic states (144 atoms): 344 s on one H100.", "HISS relaxation of the perfect supercell, and band edges in the primitive cell, in our DFT code (144 atoms): 49 s on one H200.", "r²SCAN in our DFT code: both charges' relaxations, the points of both curves, and the searches for lower electronic states (144 atoms): 1,201 s on 32 vCPUs (AMD EPYC 9755).", "r²SCAN relaxation of the perfect supercell, and band edges in the primitive cell, in our DFT code (144 atoms): 20 s on 32 vCPUs (AMD EPYC)."]}